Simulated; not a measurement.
{"formula": "Co5Ni6Ir", "space_group": "Immm", "property": "electric field gradients and quadrupole couplings", "method": {"name": "r²SCAN", "program": "our DFT code", "known_error": "These runs use our DFT code's usual PAW data, as the ground state did."}, "notes": ["The gradients are for atoms at rest. Vzz is the tensor's principal value of largest size. A coupling is the size of eQVzz/h, for the isotope's tabulated quadrupole moment Q (Stone, IAEA, INDC(NDS)-0833, 2021). A site's number counts its element's sites in the structure's order.", "Spin–orbit coupling is left out, which can move the gradients at and beside Ir. In our tests it moved some heavy elements' by next to nothing, and Bi's in Bi₂Se₃ by over half.", "The gradients are those of the magnetic state, whose order, uneven filling of the orbitals or slight distortion can give a site a gradient or an asymmetry that the structure's symmetry forbids. Where it makes a site's atoms differ, the largest is given. An NQR line leaves out the hyperfine field of that order, which would split it.", "The remaining notes are on the crystal's structure and ground state.", "r²SCAN puts the magnetic metals Cr, Fe and Co too low in energy beside many of their compounds, so one that has been made can seem unstable, most of all where that element is among its competing phases.", "The magnetic orders were compared without spin–orbit coupling, which is strong on Ir, and can change which is lowest.", "r²SCAN can give a metal moments that are too large, or that the real one lacks, and can choose the wrong order."], "values": {"sites": {"Co1": {"Vzz_1e21_V_per_m2": -3.55, "asymmetry": 0.07, "isotope": "59Co", "quadrupole_coupling_size_MHz": 36.0, "highest_NQR_line_MHz": 7.72}, "Co2": {"Vzz_1e21_V_per_m2": -2.82, "asymmetry": 0.08, "isotope": "59Co", "quadrupole_coupling_size_MHz": 28.6, "highest_NQR_line_MHz": 6.13}, "Co3": {"Vzz_1e21_V_per_m2": -3.64, "asymmetry": 0.1, "isotope": "59Co", "quadrupole_coupling_size_MHz": 37.0, "highest_NQR_line_MHz": 7.91}, "Ni1": {"Vzz_1e21_V_per_m2": -1.58, "asymmetry": 0.76, "isotope": "61Ni", "quadrupole_coupling_size_MHz": 6.2, "highest_NQR_line_MHz": 3.39}, "Ni2": {"Vzz_1e21_V_per_m2": -1.59, "asymmetry": 0.3, "isotope": "61Ni", "quadrupole_coupling_size_MHz": 6.22, "highest_NQR_line_MHz": 3.16}, "Ir": {"Vzz_1e21_V_per_m2": -5.05, "asymmetry": 0.29, "Vzz_axis": "along b", "isotope": "191Ir", "quadrupole_coupling_size_MHz": 99.7, "highest_NQR_line_MHz": 50.5}}}, "structure": {"cell": {"a": 3.495, "b": 7.285, "c": 10.399}, "sites": [["Co", "2a", 0, 0, 0], ["Co", "4i", 0, 0, 0.3269], ["Co", "4j", 0.5, 0, 0.164], ["Ni", "4h", 0, 0.2546, 0.5], ["Ni", "8l", 0, 0.2476, 0.1679], ["Ir", "2d", 0.5, 0, 0.5]], "relaxed_in": "r²SCAN", "starting_structure": "a calculated one from the Alexandria database"}, "ground_state": {"method": "r²SCAN", "program": "our DFT code", "energy_above_hull_meV_per_atom": 15, "magnetic_order": "ferromagnetic"}, "notes_on_the_results": {"notes": ["By Löwdin's projections in our DFT code, Ir's d orbitals hold 8.13 electrons, and dxy + dx²−y² − (dxz + dyz)/2 − dz² is −0.02, with z along the axis of Vzz. These counts move charge from anions to cations, so they compare only between sites with like neighbours, and to about 0.03 electron. A positive imbalance makes Vzz more positive, but uneven p orbitals, which aren't counted, often outweigh it.", "The gradient at Ir is less sure than the known error says.", "The gradient at Ni1 and Ni2 is less sure than the known error says. In our repeats of gradients over 0.3 × 10²¹ V/m² that passed our other checks, our DFT code's and VASP's sizes differed by over a quarter at 17 of 48 sites of Ni, against 4% of the sites of most other elements.", "At Co1, Co2, Co3, Ni1 and Ni2, a coarser mesh of k-points may change the gradient by up to a quarter, or by 0.04 × 10²¹ V/m² where it is small."]}, "run_times": {"this_property": ["Our DFT code, r²SCAN single point with electric field gradients (12 atoms, 1,296 k-points, spin-polarised): 66 s on 16 vCPUs (Intel Xeon).", "Our DFT code, r²SCAN single point with electric field gradients on a coarser k-mesh as a check (12 atoms, 675 k-points, spin-polarised): 3.6 min on 4 vCPUs (Intel Xeon).", "Our DFT code, r²SCAN single point (12 atoms, 675 k-points, spin-polarised): 72 s on 16 vCPUs (Intel Xeon).", "Together these used 51 vCPU-minutes."]}}